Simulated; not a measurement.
{"material": "amorphous SiO₂/largely crystalline HfO₂ with an oxide layer of 75% Eu and 25% La", "family": "dipole layers between amorphous silica and largely crystalline hafnia", "design": {"dopant": "Eu", "codopant": "La", "share": 25}, "added_cations_1e14_per_cm2": {"Eu": 5.44, "La": 1.81}, "method": "Learned potentials made this structure. NEP89 quenched the two films, and PET-MAD relaxed them, and then, with every mass set to 25 u, melted the middle of the stack at 5000 K, held it at 3200 K for 4.5 ps, cooled it to 1400 K in 9 ps and then to 100 K, and relaxed it. r²SCAN in VASP at 420 eV (PAW, Γ point, dipole correction) then relaxed it for up to 12 steps, towards 0.12 eV/Å. Atoms tagged 0 stayed where the potentials put them, and those tagged 2 moved as one body. A threshold shift is the vacuum step of a blank, which is the same stack with a layer of HfO₂, less this stack's. The learned potential is poor for open 4f shells, so it melted Y in place of Eu, and only the DFT relaxation tells the two apart. There Eu is trivalent, with its 4f electrons held in the core, so their levels are left out of the gap. Our DFT code has no PAW file of Eu, Gd or Yb with 4f in the core, so VASP calculated these cells. The undoped ones are our DFT code's.", "check_against_measurements": "This method missed its check: for six elements, differences between mean shifts were 0.32 V off, where 0.25 was allowed and predicting no change gives 0.44. That supports a large change's direction, and not its size. The other quantities are unchecked. No measured shift was compared for Eu.", "limits": "There is no silicon channel, gate metal or fixed charge, and the layer was put at the interface by hand. The potentials have no explicit long-range electrostatics. PET-MAD's energies favour large dipoles more than r²SCAN's do, so it probably exaggerates differences between layers. The slab's free faces can set its gap. The melt's height is fixed by an assumed volume for each oxide, which the added thickness mostly repeats.", "note": "This is one small glass. Its step scatters from glass to glass by 0.6 to 1.2 V, depending on the layer, so only the mean of many is a prediction. A state's shares are of its weight inside VASP's PAW spheres, and another division would give other shares.", "zero_of_the_shifts": "The blank only adds HfO₂ to HfO₂, which should shift nothing, yet its vacuum step lies 0.26 ± 0.05 V from that of the stack with no layer, for an unknown cause. So the zero of these shifts is unsure by about that much, and those from the blank were mostly more negative than the measured ones.", "threshold_shift_of_all_cells_V": {"mean": -0.453, "standard_error": 0.068, "cells": 128, "mean_from_the_stack_with_no_layer": -0.188}, "r2SCAN": {"vacuum_step_hafnia_less_silica_eV": -1.378, "slab_gap_eV": 4.137, "highest_filled_state_shares": {"Si": 0.0, "O": 0.92, "Hf": 0.05, "Eu": 0.02, "La": 0.0}, "lowest_empty_state_shares": {"Si": 0.0, "O": 0.16, "Hf": 0.84, "Eu": 0.0, "La": 0.0}, "threshold_shift_V": -0.162, "largest_force_left_eV_per_angstrom": 0.172, "dopants": {"Eu": {"effective_coordination_number": 5.32, "oxygen_bond_angstrom": 2.306, "share_of_its_oxygens_on_Si": 0.62, "share_of_its_oxygens_on_Hf": 0.52}, "La": {"effective_coordination_number": 4.92, "oxygen_bond_angstrom": 2.436, "share_of_its_oxygens_on_Si": 0.73, "share_of_its_oxygens_on_Hf": 0.18}}, "Si_O_Si_bridges": 40, "oxygens_on_one_Si": 17, "O_O_bonds": 0}, "structure_from_the_learned_potentials": {"cell_angstrom": [10.5, 10.5, 30.0], "elements": "Si O Si O O O O Si Si Si O Si Si O O O O O Si O O O Si Si O O Si O O Si Si O Si O O O O O Si O O Si O O O O O Si Si O O O O Si Si O O O O O O Si Si O O O O Si O Si O O O Hf Hf O Hf Hf O Hf Hf O O O O O O O O O Hf Hf Hf O O O O O O O Hf Hf Hf Hf O O O O Hf O O O Hf O O Hf O O O O O Hf O O O O O Hf O O O O Hf O Hf Hf Hf Hf O O O O O Hf O Eu O La O Eu Eu La O O O O O O Eu O Eu Eu O O", "tags": "11111001000011011001110101010110000100111000010100101100000111001011101122211121121121111122211112121112121211111212221211212212111211111211122111111111111111111111", "positions_angstrom": [[7.372, 6.583, 10.299], [3.245, 4.442, 13.337], [1.661, 4.306, 10.821], [3.032, 1.721, 12.765], [7.054, 0.35, 9.881], [4.228, 0.771, 6.285], [3.615, 0.023, 8.64], [10.089, 5.938, 10.296], [8.544, 1.323, 6.401], [1.654, 8.799, 6.905], [7.317, 7.693, 6.382], [6.32, 3.353, 6.437], [8.805, 3.658, 14.558], [7.209, 3.078, 10.375], [10.498, 6.438, 8.826], [6.628, 7.737, 11.16], [8.953, 7.008, 10.714], [3.289, 8.769, 6.736], [4.272, 9.977, 7.255], [4.676, 10.052, 11.011], [0.554, 0.724, 12.494], [8.069, 4.07, 13.125], [1.027, 1.058, 6.116], [5.922, 3.13, 9.417], [3.034, 5.487, 8.302], [4.976, 2.042, 10.194], [7.544, 6.204, 7.025], [0.97, 5.761, 11.159], [8.376, 9.32, 8.265], [4.886, 2.159, 15.876], [8.283, 3.757, 11.436], [3.107, 3.1, 7.411], [0.102, 6.146, 7.246], [7.594, 2.522, 5.852], [7.888, 10.376, 5.985], [9.023, 2.264, 11.814], [9.104, 5.886, 6.718], [1.35, 9.315, 8.447], [1.785, 1.535, 11.788], [9.596, 0.126, 10.38], [10.32, 4.217, 14.663], [2.081, 4.222, 7.946], [1.308, 1.248, 7.722], [0.946, 4.78, 6.939], [2.177, 1.953, 5.338], [1.224, 3.12, 11.822], [8.712, 1.345, 8.045], [5.767, 0.675, 10.814], [7.343, 9.203, 6.985], [6.665, 4.953, 6.444], [5.446, 0.623, 15.986], [1.139, 9.95, 5.858], [6.18, 1.216, 12.296], [3.966, 5.517, 9.636], [8.544, 0.18, 9.169], [5.803, 9.532, 7.377], [6.145, 2.661, 7.915], [0.892, 7.412, 6.597], [7.179, 6.339, 8.604], [8.069, 4.596, 15.719], [1.329, 3.782, 9.316], [9.479, 0.719, 11.937], [2.012, 0.276, 8.833], [4.918, 3.121, 5.6], [4.192, 6.957, 10.196], [10.025, 1.533, 5.756], [1.901, 0.926, 10.298], [3.549, 5.862, 14.055], [5.284, 4.6, 9.385], [3.613, 2.255, 6.111], [5.216, 3.236, 17.128], [7.176, 5.29, 11.3], [2.123, 9.611, 22.813], [9.129, 7.939, 23.943], [0.39, 5.503, 22.335], [9.927, 2.023, 19.265], [9.121, 2.626, 21.771], [9.89, 0.659, 15.991], [9.138, 4.513, 22.84], [4.377, 3.71, 18.971], [5.523, 7.167, 19.887], [7.379, 6.694, 24.071], [8.748, 2.043, 14.887], [7.44, 1.221, 21.575], [5.627, 1.547, 23.517], [3.573, 10.214, 17.633], [6.115, 8.378, 18.265], [3.315, 2.336, 15.644], [10.424, 10.159, 17.713], [5.231, 1.955, 19.656], [3.87, 0.212, 23.35], [7.371, 0.211, 23.362], [5.626, 7.948, 23.937], [4.141, 9.012, 20.244], [3.958, 3.699, 21.139], [2.131, 7.718, 18.466], [1.833, 10.121, 19.492], [3.881, 9.134, 24.653], [0.319, 4.89, 17.407], [9.129, 1.543, 23.533], [10.28, 10.494, 19.738], [2.331, 6.134, 17.188], [3.742, 0.433, 19.517], [3.89, 5.506, 22.333], [5.578, 5.304, 18.875], [2.128, 1.547, 23.515], [7.402, 6.528, 20.431], [2.118, 7.04, 22.136], [9.573, 6.053, 16.236], [3.757, 1.083, 21.546], [9.101, 7.008, 18.06], [3.08, 7.188, 13.229], [2.177, 2.644, 21.722], [5.64, 4.52, 22.83], [8.622, 9.264, 19.428], [0.368, 0.209, 23.36], [5.62, 7.04, 22.131], [3.879, 6.692, 24.074], [0.663, 2.148, 16.608], [0.375, 9.129, 24.662], [2.439, 2.238, 19.516], [7.958, 8.626, 17.563], [7.369, 9.132, 24.662], [3.728, 6.378, 20.424], [2.138, 4.517, 22.832], [0.38, 6.688, 24.08], [7.417, 3.678, 21.211], [7.394, 5.504, 22.333], [0.418, 3.54, 21.311], [2.668, 4.391, 18.171], [0.711, 9.967, 15.26], [5.628, 9.612, 22.801], [1.78, 9.337, 17.21], [0.324, 6.036, 20.393], [0.842, 3.127, 18.297], [9.345, 7.326, 20.112], [5.776, 2.542, 21.694], [2.125, 7.943, 23.942], [2.378, 5.658, 15.213], [0.287, 8.674, 20.658], [0.282, 1.011, 21.506], [9.132, 7.036, 22.135], [9.123, 9.607, 22.816], [2.289, 8.125, 20.406], [9.662, 6.997, 14.4], [1.185, 7.949, 14.371], [3.266, 4.545, 10.796], [7.557, 7.273, 13.506], [8.164, 10.06, 16.164], [6.94, 0.537, 14.218], [5.995, 5.38, 16.489], [5.054, 3.29, 12.517], [0.735, 7.384, 16.437], [5.951, 8.888, 14.036], [5.16, 5.867, 14.369], [5.796, 2.691, 14.613], [2.862, 8.634, 15.663], [7.464, 7.154, 16.116], [1.823, 3.188, 14.432], [4.256, 6.652, 16.933], [4.631, 8.207, 11.86], [4.886, 8.915, 16.187], [9.447, 4.462, 10.51], [8.668, 10.281, 12.968]]}, "structure_after_r2SCAN": {"cell_angstrom": [10.5, 10.5, 30.0], "elements": "Si O Si O O O O Si Si Si O Si Si O O O O O Si O O O Si Si O O Si O O Si Si O Si O O O O O Si O O Si O O O O O Si Si O O O O Si Si O O O O O O Si Si O O O O Si O Si O O O Hf Hf O Hf Hf O Hf Hf O O O O O O O O O Hf Hf Hf O O O O O O O Hf Hf Hf Hf O O O O Hf O O O Hf O O Hf O O O O O Hf O O O O O Hf O O O O Hf O Hf Hf Hf Hf O O O O O Hf O Eu O La O Eu Eu La O O O O O O Eu O Eu Eu O O", "tags": "11111001000011011001110101010110000100111000010100101100000111001011101122211121121121111122211112121112121211111212221211212212111211111211122111111111111111111111", "positions_angstrom": [[7.368, 6.577, 10.278], [3.236, 4.472, 13.227], [1.681, 4.282, 10.815], [3.043, 1.68, 12.782], [7.071, 0.378, 9.901], [4.228, 0.771, 6.285], [3.615, 0.023, 8.64], [10.093, 5.915, 10.288], [8.544, 1.323, 6.401], [1.654, 8.799, 6.905], [7.317, 7.693, 6.382], [6.32, 3.353, 6.437], [8.821, 3.729, 14.481], [7.221, 3.087, 10.324], [10.498, 6.438, 8.826], [6.647, 7.781, 11.083], [8.959, 6.98, 10.734], [3.289, 8.769, 6.736], [4.272, 9.977, 7.255], [4.677, 10.112, 11.003], [0.572, 0.657, 12.468], [8.052, 3.993, 13.042], [1.027, 1.058, 6.116], [5.918, 3.156, 9.396], [3.034, 5.487, 8.302], [4.965, 2.088, 10.173], [7.544, 6.204, 7.025], [0.965, 5.723, 11.157], [8.376, 9.32, 8.265], [4.847, 2.215, 15.837], [8.307, 3.701, 11.386], [3.107, 3.1, 7.411], [0.102, 6.146, 7.246], [7.594, 2.522, 5.852], [7.888, 10.376, 5.985], [9.038, 2.193, 11.749], [9.104, 5.886, 6.718], [1.35, 9.315, 8.447], [1.813, 1.506, 11.793], [9.634, 0.061, 10.34], [10.317, 4.322, 14.554], [2.081, 4.222, 7.946], [1.308, 1.248, 7.722], [0.946, 4.78, 6.939], [2.177, 1.953, 5.338], [1.241, 3.088, 11.806], [8.712, 1.345, 8.045], [5.763, 0.737, 10.805], [7.343, 9.203, 6.985], [6.665, 4.953, 6.444], [5.488, 0.719, 15.937], [1.139, 9.95, 5.858], [6.188, 1.348, 12.255], [3.976, 5.532, 9.615], [8.544, 0.18, 9.169], [5.803, 9.532, 7.377], [6.145, 2.661, 7.915], [0.892, 7.412, 6.597], [7.179, 6.339, 8.604], [8.084, 4.678, 15.606], [1.335, 3.767, 9.311], [9.508, 0.653, 11.885], [2.012, 0.276, 8.833], [4.918, 3.121, 5.6], [4.202, 6.968, 10.177], [10.025, 1.533, 5.756], [1.904, 0.912, 10.298], [3.461, 5.897, 13.974], [5.298, 4.629, 9.361], [3.613, 2.255, 6.111], [5.152, 3.305, 17.066], [7.141, 5.294, 11.277], [2.172, 9.636, 22.594], [9.178, 7.965, 23.724], [0.439, 5.528, 22.116], [9.759, 2.08, 19.342], [9.159, 2.642, 21.472], [9.882, 0.836, 16.085], [9.188, 4.539, 22.621], [4.326, 3.794, 18.862], [5.561, 7.177, 19.691], [7.429, 6.72, 23.852], [8.804, 2.123, 14.849], [7.482, 1.243, 21.366], [5.676, 1.573, 23.298], [3.586, 10.271, 17.498], [6.161, 8.378, 18.114], [3.262, 2.282, 15.686], [10.426, 10.184, 17.678], [5.221, 2.019, 19.496], [3.919, 0.237, 23.131], [7.42, 0.237, 23.143], [5.676, 7.973, 23.718], [4.168, 9.073, 20.05], [3.995, 3.732, 20.984], [2.083, 7.824, 18.313], [1.854, 10.203, 19.378], [3.931, 9.159, 24.434], [0.283, 5.009, 17.312], [9.179, 1.569, 23.314], [10.282, 10.513, 19.657], [2.275, 6.204, 17.088], [3.747, 0.488, 19.36], [3.939, 5.532, 22.114], [5.596, 5.329, 18.735], [2.178, 1.573, 23.296], [7.452, 6.546, 20.226], [2.167, 7.066, 21.917], [9.603, 6.163, 16.061], [3.792, 1.127, 21.361], [9.18, 7.122, 17.888], [2.921, 7.211, 13.179], [2.208, 2.665, 21.538], [5.689, 4.545, 22.611], [8.62, 9.29, 19.331], [0.418, 0.235, 23.141], [5.669, 7.065, 21.912], [3.928, 6.718, 23.855], [0.562, 2.296, 16.821], [0.424, 9.155, 24.443], [2.427, 2.313, 19.392], [7.988, 8.694, 17.442], [7.418, 9.158, 24.443], [3.759, 6.423, 20.231], [2.188, 4.543, 22.613], [0.429, 6.714, 23.861], [7.456, 3.704, 21.004], [7.444, 5.529, 22.114], [0.488, 3.612, 21.001], [2.586, 4.517, 18.177], [0.744, 10.264, 15.267], [5.677, 9.638, 22.582], [1.799, 9.453, 17.079], [0.354, 6.061, 20.178], [0.757, 3.366, 18.44], [9.384, 7.369, 19.923], [5.825, 2.569, 21.484], [2.175, 7.968, 23.723], [2.439, 5.526, 15.21], [0.322, 8.711, 20.507], [0.415, 1.069, 21.34], [9.181, 7.062, 21.916], [9.172, 9.632, 22.597], [2.326, 8.205, 20.238], [9.711, 7.091, 14.212], [1.101, 8.305, 14.125], [3.282, 4.542, 10.756], [7.683, 7.563, 13.35], [8.201, 10.165, 16.114], [6.969, 0.656, 14.18], [5.978, 5.394, 16.315], [5.144, 3.471, 12.46], [0.756, 7.462, 16.206], [5.962, 9.022, 13.939], [5.081, 6.011, 14.222], [5.722, 2.868, 14.601], [2.825, 8.753, 15.511], [7.553, 7.253, 15.954], [1.827, 3.207, 14.404], [4.205, 6.719, 16.873], [4.624, 8.237, 11.88], [4.902, 8.937, 16.05], [9.441, 4.44, 10.465], [8.682, 10.176, 12.884]]}, "run_times": ["melt and quench of 2 cells with the learned potential PET-MAD, 64 runs (164 atoms): 1,841 to 7,386 s each on 4 vCPUs (AMD EPYC, Intel Xeon).", "r²SCAN relaxation in VASP, 128 runs (164 atoms): 1,684 to 7,032 s each on 16 vCPUs (AMD EPYC, Intel Xeon).", "HSE06 single point in VASP, 4 runs (164 atoms): 1,469 to 5,395 s each on 16 vCPUs (AMD EPYC, Intel Xeon)."]}